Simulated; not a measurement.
{"formula": "Hf2Zn2C", "space_group": "R-3m", "property": "relaxed structure and formation energy", "method": {"name": "r²SCAN", "program": "dft", "known_error": "On alloys and other crystals with few anions or none in our tests, it missed measured formation enthalpies by 0.05 eV per atom and volumes by 1.5% on average. Its competing phases and elements may have used any of our builds. Put on one zero, their energies agreed within 0.13 meV per atom in nine of ten, but about one magnetic run in fifty ended in another state."}, "notes": ["The values with spin–orbit coupling rest on a further run, with no atom moved. All the others leave it out.", "The hull is built from a list of measured and predicted phases of these elements, in the same method. Most of those were relaxed by a learned potential and then loosely by DFT, which in a few left the potential's cell as it was.", "In our tests the cohesive energies of 22 transition metals missed by 0.4 eV per atom on average, and a compound carries its elements' errors in proportion.", "The states at the Fermi level are averaged over about 0.1 eV.", "Our list of phases has no other structure of this formula, so none was compared."], "structure": {"cell": {"a": 3.223, "c": 26.854}, "sites": [["Hf", "6c", 0, 0, 0.3805], ["Zn", "6c", 0, 0, 0.1317], ["C", "3a", 0, 0, 0]], "relaxed_in": "r²SCAN", "before_relaxation": {"source": "a guess, made by putting other elements into a known structure and scaling its cell", "space_group": "R-3m", "cell": {"a": 3.166, "c": 27.898}, "sites": [["Hf", "6c", 0, 0, 0.3754], ["Zn", "6c", 0, 0, 0.1243], ["C", "3a", 0, 0, 0]]}}, "values": {"formation_energy_eV_per_atom": -0.435, "energy_above_hull_meV_per_atom": 172, "cohesive_energy_eV_per_atom": 5.09, "band_gap_eV": 0.0, "states_at_fermi_level_per_eV_per_atom": 0.29, "unenhanced_sommerfeld_coefficient_mJ_per_K2_per_mol_of_atoms": 0.67, "density_g_per_cm3": 10.3, "volume_Å3_per_atom": 16.11, "magnetic_order": "none", "formation_energy_with_spin_orbit_eV_per_atom": -0.436, "band_gap_with_spin_orbit_eV": 0.0, "states_at_fermi_level_with_spin_orbit_per_eV_per_atom": 0.3, "dimensions_of_bonding": 3, "is_polar": false, "nearest_neighbours_Å": {"Hf–C": 2.25, "Zn–Zn": 2.65}, "neighbours": {"Hf": "3 C at 2.25 Å, 3 Zn at 2.93 Å and 9 Hf (3 at 3.14 and 6 at 3.22 Å)", "Zn": "9 Zn (3 at 2.65 and 6 at 3.22 Å) and 3 Hf at 2.93 Å", "C": "6 Hf at 2.25 Å [CHf₆ octahedron]"}, "lowest_mixture_of_other_formulas": [{"formula": "Hf3Zn3C", "space_group": "Fd-3m", "share_of_atoms": 0.55, "formation_energy_eV_per_atom": -0.543, "structure_is_from": "the Materials Project"}, {"formula": "HfC", "space_group": "Fm-3m", "share_of_atoms": 0.243, "formation_energy_eV_per_atom": -1.086, "structure_is_from": "the Materials Project"}, {"formula": "Hf6Zn23", "space_group": "Fm-3m", "share_of_atoms": 0.207, "formation_energy_eV_per_atom": -0.219, "structure_is_from": "Alexandria"}], "energy_above_that_mixture_meV_per_atom": 172}, "notes_on_the_results": {"notes": ["DFT reaches this structure both by itself and after a learned potential has taken the relaxation's first steps. No distortion of lower symmetry was looked for, except any that an order of spins or orbitals brings, so the crystal may be unstable against one.", "Through its 3 C, Hf shares edges with 3 Hf, and corners with 9 Hf (Hf–C–Hf 91 to 180°). That count leaves out Zn.", "The formation energy is relative to hcp Hf, hcp Zn and graphite.", "No lower state came from starting with parallel spins.", "Its electrons could fill whole bands, but these overlap the next by at least 1.88 eV."]}, "run_times": {"relaxation_and_ground_state": ["The learned potential PET-MAD, first guess at the structure, which DFT may not use (5 atoms): 14 s on 4 vCPUs (AMD EPYC).", "r²SCAN single point, 6 runs (5 atoms): from 8 s (432 k-points, light settings) to 20 s (1,250 k-points) on 4 vCPUs, summing to 70 s.", "r²SCAN relaxation, 2 runs (5 atoms): 12 s (196 k-points, 5 steps) and 16 s (578 k-points, 6 steps) on 4 vCPUs.", "r²SCAN single point with band energies (5 atoms, 675 k-points, bands at 276 k-points): 24 s on 4 vCPUs (Intel Xeon).", "r²SCAN single point with density of states (5 atoms, 432 k-points, 3,456-point k-mesh for the density of states): 17 s on 4 vCPUs (Intel Xeon).", "r²SCAN+SOC single point with density of states (5 atoms, 432 k-points, 3,456-point k-mesh for the density of states): 18 s on 16 vCPUs (AMD EPYC).", "Together these used 15 vCPU-minutes."]}}